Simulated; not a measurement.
{"formula": "SnIr3Te5", "space_group": "P2/m", "property": "orbital make-up of the electronic states", "method": {"name": "r²SCAN, with Löwdin's projections of the states", "program": "our DFT code", "known_error": "In our tests on 61 crystals, our DFT code and VASP agreed within 0.05 eV on a centre and 1 point on a share nine times in ten, but another choice of orbitals often changes a share by 10 to 60% of itself, and typically moves a centre by 0.1 eV, or by 0.3 for an early metal's d and 0.7 for a metal's p."}, "notes": ["Our DFT code projects the states on free atoms' orbitals, made orthogonal by Löwdin's method, and our own script averages over energy, so counts and shares are approximate.", "A shell's centre is the mean energy of the middle 80% of its filled states, over all its element's atoms, and its marks are the means around their 10% and 90% points. Its count includes its share of the bonds, so a formally empty shell has one too.", "Energies are from the Fermi level, and states are counted down to −12 eV, or −17 for Sn 5s, Sn 5p, Te 5s and Te 5p. A shell may have gaps between its marks, so its centre is a mean and needn't be a level. Weight in a distant band can pull a mark far out, and the centre too.", "Densities of states are of both spins, and are converged to about 5%, except beside narrow peaks and in dips. Those at the Fermi level are averaged over about 0.1 eV, so beside a steep edge they take in its tail.", "The rest of the states lies in shells that aren't named, such as most elements' outer s, or in no orbital, as between the atoms. Most metals' empty p shells aren't projected on, so their neighbours' counts and shares take in part of that weight.", "These states are calculated without spin–orbit coupling, which would split Ir 5d, Sn 5p and Te 5p."], "values": {"filled_shells": {"Sn 5s": {"electrons_per_atom": 1.6, "centre_eV": -7.79, "lower_mark_eV": -9.4, "upper_mark_eV": -3.9}, "Sn 5p": {"electrons_per_atom": 2.5, "centre_eV": -3.63, "lower_mark_eV": null, "upper_mark_eV": -1.4}, "Ir 5d": {"electrons_per_atom": 8.0, "centre_eV": -3.58, "lower_mark_eV": -5.9, "upper_mark_eV": -2.0}, "Te 5s": {"electrons_per_atom": 1.8, "centre_eV": -12.81, "lower_mark_eV": -14.1, "upper_mark_eV": -8.0}, "Te 5p": {"electrons_per_atom": 4.0, "centre_eV": -4.76, "lower_mark_eV": -7.3, "upper_mark_eV": -1.9}}, "states_at_the_fermi_level_per_eV_per_atom": 0.4, "mean_states_per_eV_per_atom_in_ranges_from_the_fermi_level": {"−1.5 to 0 eV": 0.19, "−0.3 to 0 eV": 0.25, "0 to 0.3 eV": 0.56, "0 to 1.5 eV": 0.61}, "shares_at_the_fermi_level_percent": {"Ir 5d": 40, "Te 5p": 40, "Te 5s": 11, "Sn 5p": 3, "Sn 5s": 1, "the rest": 5}, "states_at_the_fermi_level_per_eV_per_atom_of_its_element": {"Sn 5s": 0.049, "Sn 5p": 0.1, "Ir 5d": 0.48, "Te 5s": 0.078, "Te 5p": 0.29}}, "structure": {"cell": {"a": 6.453, "b": 4.08, "c": 16.243, "beta": 91.05}, "sites": [["Sn", "2m", 0.3557, 0, 0.2567], ["Ir", "1a", 0, 0, 0], ["Ir", "1h", 0.5, 0.5, 0.5], ["Ir", "2m", 0.0071, 0, 0.663], ["Ir", "2n", 0.4981, 0.5, 0.1655], ["Te", "2m", 0.367, 0, 0.9266], ["Te", "2m", 0.3813, 0, 0.5953], ["Te", "2n", 0.1307, 0.5, 0.0947], ["Te", "2n", 0.1318, 0.5, 0.4257], ["Te", "2n", 0.1409, 0.5, 0.7564]], "relaxed_in": "r²SCAN", "starting_structure": "a calculated one from the Alexandria database"}, "ground_state": {"method": "r²SCAN", "program": "our DFT code", "energy_above_hull_meV_per_atom": 12, "magnetic_order": "none"}, "notes_on_the_results": {"notes": ["Part of Sn 5p lies far down, among the s bands, which pull its lower mark down to −8.8 eV, so that isn't given as a value.", "Within 1.5 eV of the Fermi level the density of states, per eV and atom and averaged over about 0.1 eV, is highest (0.71) at +0.55 eV. Within 1.5 eV of the Fermi level it is lowest (0.13) at −0.85 eV."]}, "run_times": {"this_property": ["Our DFT code, r²SCAN single point with density of states (18 atoms, 162 k-points, 640-point k-mesh for the density of states): 2.9 min on 16 vCPUs (Intel Xeon)."]}}